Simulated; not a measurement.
{"formula": "Ti3Ni4Bi4", "space_group": "I-42m", "property": "orbital make-up of the electronic states", "method": {"name": "r²SCAN, with Löwdin's projections of the states", "program": "our DFT code", "known_error": "In our tests on 61 crystals, our DFT code and VASP agreed within 0.05 eV on a centre and 1 point on a share nine times in ten, but another choice of orbitals often changes a share by 10 to 60% of itself, and typically moves a centre by 0.1 eV, or by 0.3 for an early metal's d and 0.7 for a metal's p."}, "notes": ["Our DFT code projects the states on free atoms' orbitals, made orthogonal by Löwdin's method, and our own script averages over energy, so counts and shares are approximate.", "A shell's centre is the mean energy of the middle 80% of its filled states, over all its element's atoms, and its marks are the means around their 10% and 90% points. Its count includes its share of the bonds, so a formally empty shell has one too.", "Energies are from the valence-band top, and states are counted down to −12 eV, or −17 for Ti 3d, Bi 6s and Bi 6p. A shell may have gaps between its marks, so its centre is a mean and needn't be a level. Weight in a distant band can pull a mark far out, and the centre too.", "The shares of the highest filled and the lowest empty state are means over any states that are degenerate with them. Those within 0.3 eV can differ, since a flatter band nearby can outweigh that state.", "The rest of the states lies in shells that aren't named, such as most elements' outer s, or in no orbital, as between the atoms. Most metals' empty p shells aren't projected on, so their neighbours' counts and shares take in part of that weight.", "These states are calculated without spin–orbit coupling, which would split Bi 6p.", "The remaining notes are on the crystal's structure and ground state.", "Without spin–orbit coupling, the gap in r²SCAN of a compound of Pb, Bi or Po can be far wider than the real one, as it is in PbTe and Bi₂Te₃."], "values": {"filled_shells": {"Ti 3d": {"electrons_per_atom": 2.9, "centre_eV": -1.73, "lower_mark_eV": -4.3, "upper_mark_eV": -0.3}, "Ni 3d": {"electrons_per_atom": 8.9, "centre_eV": -2.08, "lower_mark_eV": -3.3, "upper_mark_eV": -1.1}, "Bi 6s": {"electrons_per_atom": 1.7, "centre_eV": -11.34, "lower_mark_eV": -12.0, "upper_mark_eV": -8.3}, "Bi 6p": {"electrons_per_atom": 3.7, "centre_eV": -3.13, "lower_mark_eV": -5.2, "upper_mark_eV": -0.7}}, "shares_within_0.3_eV_of_the_valence_band_top_percent": {"Ti 3d": 56, "Bi 6p": 21, "Ni 3d": 15, "Bi 6s": 1, "the rest": 7}, "shares_within_0.3_eV_of_the_conduction_band_bottom_percent": {"Ti 3d": 54, "Ni 3d": 29, "Bi 6p": 12, "Bi 6s": 1, "the rest": 4}, "shares_of_the_highest_filled_state_percent": {"Ti 3d": 52, "Bi 6p": 28, "Ni 3d": 11, "the rest": 8}, "shares_of_the_lowest_empty_state_percent": {"Ti 3d": 48, "Ni 3d": 35, "Bi 6p": 13, "Bi 6s": 1, "the rest": 3}}, "structure": {"cell": {"a": 6.024, "c": 11.875}, "sites": [["Ti", "2a", 0, 0, 0], ["Ti", "4d", 0, 0.5, 0.25], ["Ni", "8i", 0.2308, 0.2308, 0.1303], ["Bi", "4c", 0, 0.5, 0], ["Bi", "4e", 0, 0, 0.2702]], "relaxed_in": "r²SCAN", "starting_structure": "a calculated one from the Open Quantum Materials Database"}, "ground_state": {"method": "r²SCAN", "program": "our DFT code", "energy_above_hull_meV_per_atom": 0, "magnetic_order": "none"}, "run_times": {"this_property": ["Our DFT code, r²SCAN single point with density of states (11 atoms, 6×6×6 k-mesh, 11×11×11 k-mesh for the density of states): 32 s on 16 vCPUs (AMD EPYC)."]}}